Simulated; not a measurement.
{"formula": "NaB3O5", "space_group": "P2_1/c", "property": "relaxed structure and ground state", "method": {"name": "BEEF-vdW", "program": "VASP 6.6.1", "in_general": "The crystal is relaxed with density functional theory in VASP, a plane-wave PAW code, using BEEF-vdW, a nonlocal van der Waals functional that was trained on molecules, solids and surfaces, with spin. DFT starts from a learned potential's guess (PET-MAD or PET-OMat) where that lies near the starting structure, and from the starting structure too where the guess goes far. A few collinear magnetic orders are tried wherever a moment survives, and the relaxation keeps the starting symmetry unless such an order lowers it. All this is at 0 K, for perfectly ordered crystals, without zero-point energy, spin–orbit coupling or a Hubbard U. VASP gives the energies, forces and stresses, and our own optimiser moves the atoms and the cell, with the stress corrected for the finite cutoff."}, "structure": {"cell": {"a": 9.143, "b": 11.154, "c": 12.194, "beta": 90.78}, "sites": [["Na", "4e", 0.0618, 0.1662, 0.213], ["Na", "4e", 0.3891, 0.0888, 0.0796], ["Na", "4e", 0.408, 0.6312, 0.0641], ["B", "4e", 0.0102, 0.2241, 0.9187], ["B", "4e", 0.1461, 0.6045, 0.464], ["B", "4e", 0.2036, 0.6201, 0.6642], ["B", "4e", 0.2446, 0.157, 0.4639], ["B", "4e", 0.2721, 0.1147, 0.6751], ["B", "4e", 0.2854, 0.5396, 0.8465], ["B", "4e", 0.3213, 0.5435, 0.3118], ["B", "4e", 0.3523, 0.1675, 0.8596], ["B", "4e", 0.3593, 0.7401, 0.7886], ["O", "4e", 0.0229, 0.6786, 0.4774], ["O", "4e", 0.0607, 0.6801, 0.6728], ["O", "4e", 0.1102, 0.187, 0.4036], ["O", "4e", 0.1751, 0.5745, 0.358], ["O", "4e", 0.2194, 0.5201, 0.7462], ["O", "4e", 0.2198, 0.1613, 0.5807], ["O", "4e", 0.2253, 0.5681, 0.5541], ["O", "4e", 0.2991, 0.5037, 0.1964], ["O", "4e", 0.3055, 0.0397, 0.43], ["O", "4e", 0.2953, 0.2007, 0.7581], ["O", "4e", 0.3176, 0.7136, 0.6836], ["O", "4e", 0.3471, 0.6534, 0.8705], ["O", "4e", 0.3628, 0.2512, 0.4431], ["O", "4e", 0.3947, 0.0509, 0.8784], ["O", "4e", 0.4164, 0.6502, 0.3163]], "relaxed_in": "BEEF-vdW", "starting_structure": "a measured one from the Crystallography Open Database", "before_relaxation": {"space_group": "P2_1/c", "cell": {"a": 8.99, "b": 11.033, "c": 12.107, "beta": 90.5}, "sites": [["Na", "4e", 0.0594, 0.161, 0.2141], ["Na", "4e", 0.3858, 0.0949, 0.0805], ["Na", "4e", 0.3992, 0.63, 0.0638], ["B", "4e", 0.0154, 0.2197, 0.9165], ["B", "4e", 0.1452, 0.6018, 0.4649], ["B", "4e", 0.2049, 0.6195, 0.6643], ["B", "4e", 0.2488, 0.1577, 0.4641], ["B", "4e", 0.2773, 0.1189, 0.6741], ["B", "4e", 0.286, 0.5403, 0.8471], ["B", "4e", 0.3214, 0.5399, 0.3115], ["B", "4e", 0.3603, 0.1726, 0.8572], ["B", "4e", 0.3601, 0.7412, 0.7882], ["O", "4e", 0.0177, 0.6729, 0.4795], ["O", "4e", 0.0598, 0.6797, 0.6742], ["O", "4e", 0.1157, 0.1913, 0.4008], ["O", "4e", 0.1735, 0.5718, 0.3593], ["O", "4e", 0.221, 0.5198, 0.7472], ["O", "4e", 0.2231, 0.1664, 0.5803], ["O", "4e", 0.2273, 0.5677, 0.5546], ["O", "4e", 0.2973, 0.5009, 0.1969], ["O", "4e", 0.3031, 0.0365, 0.4326], ["O", "4e", 0.3084, 0.2056, 0.7545], ["O", "4e", 0.3193, 0.7147, 0.6837], ["O", "4e", 0.3477, 0.6555, 0.8709], ["O", "4e", 0.3723, 0.2457, 0.4408], ["O", "4e", 0.3953, 0.0541, 0.8796], ["O", "4e", 0.4169, 0.6472, 0.3163]]}}, "values": {"volume_Å3_per_atom": 11.51, "density_g_per_cm3": 2.17, "formation_energy_eV_per_atom": -2.379, "band_gap_eV": 5.21, "least_direct_gap_eV": 5.21, "magnetic_order": "none"}, "measured": ["The calculation began from the structure of COD 2107353 (Krogh-Moe, Acta Crystallographica Section B, 1972)."], "notes_on_the_results": {"notes": ["Relaxed NaB₃O₅: space group P2_1/c, 108 atoms in the primitive cell, 11.51 Å³ per atom, 2.17 g/cm³", "Neighbours: Na1 has 7 O at 2.37 to 2.91 Å. Na2 has 6 O at 2.28 to 2.85 Å [1 more O at 3.19 Å]. Na3 has 6 O at 2.38 to 2.81 Å [1 more O at 3.08 Å]. B1, B2, B5, B6, B8 and B9 have 3 O at 1.34 to 1.42 Å. B3, B4 and B7 have 4 O at 1.45 to 1.53 Å. O1, O2, O3, O4, O7, O8, O11, O12 and O15 have 2 B at 1.36 to 1.50 Å (119 to 131° apart) and 1 Na at 2.28 to 2.54 Å. O5, O9 and O14 have 2 B at 1.36 to 1.50 Å (117 to 137° apart) and 2 Na at 2.49 to 2.85 Å. O6 and O10 have 2 B at 1.34 to 1.45 Å (121 to 140° apart) and 1 Na at 2.65 to 2.91 Å. O13 has 2 B at 1.37 and 1.53 Å (122° apart) and 2 Na at 2.45 and 2.49 Å. The shortest Na–B distance is 2.84 Å and Na–Na 3.45 Å.", "Formation energy: −2.379 eV per atom, from bcc Na (space group Im-3m), α-rhombohedral B (space group R-3m) and O₂ molecules.", "Magnetism: no moments survive from a start with parallel spins.", "Band gap (BEEF-vdW): 5.21 eV, direct, at Γ. The valence bands are as high at the zone-boundary point k = (0.5, 0, 0), to within 0.01 eV. Here k is in the reciprocal axes of the conventional cell."]}, "run_times": {"this_calculation": ["The learned potential PET-MAD, first guess at the structure, which DFT may not use (108 atoms): 37 s on 4 vCPUs (Intel Xeon).", "VASP, BEEF-vdW single point, 2 runs (108 atoms): 11 min (4 k-points, spin-polarised, light settings) and 39 min (16 k-points) on 32 vCPUs.", "The learned potential PET-OMat, finite-difference Hessian to precondition DFT's relaxation (108 atoms): 70 s on 4 vCPUs (AMD EPYC).", "VASP, BEEF-vdW relaxation (108 atoms, 4 k-points, 6 steps): 58 min on 32 vCPUs (AMD EPYC).", "VASP, BEEF-vdW single point with band energies (108 atoms, 12 k-points, bands at 77 k-points): 86 min on 32 vCPUs (AMD EPYC).", "Together these used 103 vCPU-hours."]}}